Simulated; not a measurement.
{"formula": "Ba2CaPd9", "space_group": "R-3m", "property": "magnetic ground state among collinear orders", "method": {"name": "r²SCAN", "program": "dft", "known_error": "On metals with no moment on V to Ni or in an f shell in our tests, it told rightly whether a magnet has a net moment or is an antiferromagnet in 4 of 7, gave moments to 7 of 18 that have no magnetic order, and made weak magnets' moments several times too large. Its competing phases and elements may have used any of our builds. Put on one zero, their energies agreed within 0.13 meV per atom in nine of ten, but about one magnetic run in fifty ended in another state."}, "notes": ["The moments are spins alone, and a site's is that within a sphere whose radius is about 0.4 of its atom's shortest bond.", "A label such as Pd1 counts that element's sites, in the structure's order."], "caution": "Some of these results are doubtful; see the notes after them.", "values": {"magnetic_order": "ferromagnetic", "kind_of_order_is_decided_in_this_method": false, "net_moment_μB_per_formula_unit": 0.56, "magnetisation_T": 0.027, "site_moments_μB": {"Pd1": 0.05, "Pd2": 0.09, "Pd3": 0.06}, "spin_polarisation_at_fermi_level_percent": -20, "list_of_orders": [{"order": "parallel spins", "energy_meV_per_magnetic_atom": 0}, {"order": "no moments", "energy_meV_per_magnetic_atom": 0.8}]}, "structure": {"cell": {"a": 5.463, "c": 27.494}, "sites": [["Ba", "6c", 0, 0, 0.139], ["Ca", "3a", 0, 0, 0], ["Pd", "3b", 0, 0, 0.5], ["Pd", "6c", 0, 0, 0.3327], ["Pd", "18h", 0.1666, 0.8334, 0.2529]], "relaxed_in": "r²SCAN", "starting_structure": "a calculated one from the Alexandria database"}, "ground_state": {"method": "r²SCAN", "program": "dft", "energy_above_hull_meV_per_atom": 44}, "notes_on_the_results": {"notes": ["By their coarse meshes of k-points, the list's energies can be several meV off.", "The polarisation is averaged over about 0.1 eV, and is negative since it favours the minority spin.", "The magnetic order is undecided, since the lowest states are too close to rank with confidence. One of them has no moments, and the values are for another. DFT often gives a metal weak moments that the real one lacks, so this one's may not be real.", "This is the lowest state found from eight collinear starts. The list's distances and energies, per Pd, are from rougher runs with fewer k-points, on the structure relaxed from parallel spins. With the two compared states relaxed and with the full k-points, the best other state lies 0.4 meV per Pd higher."]}}